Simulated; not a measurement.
{"film": "W", "face": "W(110)", "precursor": "WCl6", "co_reactants": ["B2H6"], "about": "A calculated cycle of thermal atomic layer deposition (ALD), in growth on one face of the film itself, so it says nothing of nucleation on another material. Its values are calculated, and use a measurement only where they say so. The precursor and the process may never have been tried, and volatility wasn't calculated. * marks an adsorbed species, (g) a gas and (s) a solid. Formulas show which atoms are joined, and no multiple bonds.", "caveat": "In rev-vdW-DF2's tests of this slab with Cl, CO and an adatom, a finer k-mesh than the energies' moved an energy of adsorption by up to 0.04 eV (2.1%), a wider cell (where the site was the same) by 0.010 eV (0.5%), and more held layers by 0.02 eV (0.8%), where the percentages are of those energies' mean size.", "series": ["Thermal ALD on W(110) with B2H6, in which the metal's precursor changes", "Thermal ALD on W(110) from WCl6, in which the co-reactant changes", "Thermal ALD from WCl6 and B2H6, in which the film or its face changes"], "conditions": "WCl6 at 10 Pa for 2 s, then B2H6 at 100 Pa for 10 s, each followed by 5 s in vacuum. Single BH3 units are in equilibrium with larger molecules, which are taken to land as such units with no barrier.", "method": {"slab": "The slab was cut from the crystal at rev-vdW-DF2's lattice (a = 3.172 Å), and is 6.7 Å thick, with its lowest 50% of atoms held.", "dft": "Plane-wave PAW DFT in our DFT code. Each adsorbed fragment and each step was calculated alone on a slab about 11 to 14 Å wide. Learned potentials proposed poses and paths, and rev-vdW-DF2 gave the structures and the adsorbates' harmonic vibrations. r²SCAN+rVV10, optB88-vdW and RPBE are single points on those. optB88-vdW is close kin to rev-vdW-DF2, so their agreement shows little. RPBE has no dispersion, and can leave a molecule unbound on those structures, which acts as a false barrier to its landing, so its kinetics means little for bulky precursors.", "network": "The steps were listed by rule: the loss of each ligand, the scissions of small fragments, chosen transfers of H and of ligands, and the ways to volatile products. A step outside that list may be faster. A metal complex or silane that any of our cycles doses is taken only in the pose in which it lands, even where a step makes it on the face. Some have a form that is lower by 0.2 to about 2 eV, so such a step can be far too slow.", "rates": "Harmonic transition-state theory, on the adsorbates' own modes less a saddle's lowest, with those under 50 cm⁻¹ raised to that, and ideal gases with their full entropy. There's no tunnelling, and equivalent paths count once. Diffusion and a molecule's landing in its adsorbed state are assumed to have no barrier. An atom joins or leaves a solid, with no barrier, as a bare adatom. On a flat face a lone one usually lies well above the solid, so the last ligand may leave more easily at a real step or island. A metal atom can also do so with one of the face's O, as at a kink, and in a further run with one halogen. Either can give etching, which may or may not be real. Where DFT's layers of a compound film's own elements, or of Al or Zn, gather into islands, atoms also pass straight between those and the solids, which can speed etching as well as growth, though a step's values are a lone adatom's. Other atoms first have to leave theirs.", "simulation": "Our own mean-field rate equations, with 15 sites a nm² and nothing fitted to measurements, ran from the clean face for up to 100 cycles. Residues can go on building up for thousands, so even a growth that isn't marked as still changing may later fall, or stop. By-products never return, one with a metal, Si or B but no C or H leaves no faster than its vapour pressure in that functional allows (where it isn't also a reactant, and the calculated solids and 100 Pa of O2 can make it up; RPBE's is often many powers of ten above the others', and can give false etching), and the face keeps its structure. In a cycle, residues stay on top and block the face, and a solid that their chemical potentials favour is only noted. The precursor was also run by itself, on the steps that all its cycles on this face share, and once more with its metal's carbides, nitrides, oxides and phosphides free to grow and one atomic layer of the film within reach. Any carbon of its own can also become graphite, with no barrier, in a third such run, and in no other. In those three its own O, and its N except on a nitride, are crowded as its other fragments are. No other solid has a surface of its own, so the model can miss the growth of an oxide that ends a real window. The cycles ended sooner only where they repeated exactly, or were very slow to integrate. Any others are marked as still changing if their deposit varied by over 5% plus 0.005 atoms a nm² in the last 30, unless they swing. A swing's mean can depend on the time steps. Si or B that nothing takes up stays adsorbed, so its dose limits itself by assumption. Bare foreign adatoms that are under 1e-20 a site name no solid, unless the face also holds islands of them, or bare carbon chains.", "crowding": "A fragment's binding weakens as in DFT's layers of it, or of one with the same two or more atoms other than H, and steeply beyond the densest, which a small cell can make too sharp for a large ligand. Any other, and NH3, is raised by the layer's spreading pressure times its van der Waals footprint, and if it's volatile by at most its binding. Any attraction in DFT's layers is left out, unless single atoms gather into islands. A gas with a calculated vapour pressure counts as volatile above 1e-4 Pa, a sharp switch that can itself start or stop the growth. Only this cycle's own layers lend their curves, so another cycle on this face may crowd the same fragment differently. A molecule that may lie on top of the layer takes almost no room, so one that evaporates slowly can pile up past a layer. A metal complex's saddle is raised as its reactants are, and any other by the mean of its two sides. There are no hydrogen bonds between unlike species, so NH3 and H2O are hindered too much. In 5678 of our rev-vdW-DF2 calculations of a fragment or a saddle in a layer of another, made after this rule was chosen, the mean rise was 0.52 eV, and 0.80 eV by this rule, whose mean error was 0.50 eV (77% of the rises' mean size). 40% of those layers were of O, CO, Cl or F, and 75% on pure metals. A full layer can jam, since a step's products need their whole size in it, which can give a false lack of growth. Growth can be very sensitive to those sizes: making one residue 7% smaller cut one cycle's a hundredfold, and giving fragments that differ only in H their own sizes, in place of one, moved some onsets by over 200 K, in several functionals alike. The model also assumes that H crowds only H, that bare metal atoms crowd only each other, that a co-reactant's own O, N, halogen, Si, B, Al or Zn species crowd only each other (but for O beside a halide or oxide precursor), and that all the rest crowd each other. In DFT's layers those groups do crowd each other. The assumption stands in for a real layer's defects and for reactions on top of it, so the groups' amounts can add up to more than a real face holds. One further run has a single group. B with one or two H or halogens and no layer of its own is assumed to be crowded as B is, since by its footprint a full layer of B could never leave."}, "checks_against_measurements": ["This model missed our pass mark against published processes (70% of each outcome right, and temperatures within 50 K, better than guessing their median and 75% in order). So did an earlier version, whose cases guided its changes. It ran at its own doses, on flat faces, and is fitted to no case, but wasn't built blind to any. Growth counted, self-limited or not, at any temperature that the paper tried, unless one foreign solid stayed favoured. The figures are rev-vdW-DF2's. Its new cases are too few for a pass. Of 6 processes that grew the metal, it grew it in 3, but all of those are just old cases with one more dose. In 6 that grew an oxide or a nitride, it grew no metal, but nothing else either. For 7 precursors, its temperatures of decomposition were a mean 219 K from the published ones (42% of the absolute temperature; +162 K with its sign), or 120 K (23%; +40 K) if their carbon can become graphite, against 85 K for guessing their median. Many of the published ones are only upper bounds, and one is disputed. On the old cases, which are no test of the changes, it grew the metal in 19 of the 24 that did (RPBE in 4, and rev-vdW-DF2 in 2 if every adsorbate crowds every other), and wrongly in 3 of the 11 that didn't. It was off by 78 K (16%; +58 K) in 18 lowest reported temperatures of growth, against 47 K for guessing, and by 267 K (50%; +255 K) in 8 of decomposition, or 126 K (24%; +37 K) with graphite, against 86 K. Temperatures outside 50 to 650 °C count as those ends, and without graphite 9 of the 15 precursors didn't decompose below 650 °C. Most of the processes that grew the metal burn the ligands of Ru, Rh or Ir, and none confirms the model's growth from a chloride, or of a silicide or an aluminide.", "The model also missed our pass mark on published processes for Co, Cu, Ni, Pt, W and four nitrides, with no silicide or aluminide among them. They were listed beforehand, but the model was then changed after runs on closely related cycles, and a few weren't calculated. In rev-vdW-DF2 it grew the metal in 13 of 15 that did (7 if every adsorbate crowds every other, and 4 in RPBE), though two of those were only a Cu precursor's own decomposition. The count stayed at 13 until more of nitrogen's steps were added, which made it 14, but that came after these results had been seen, so the gain is no test. It grew the metal in just 2 of 12 more that had been set aside as poorer tests. It grew a conducting nitride in 2 of 10 that did, and only from 450 °C. Of 28 that gave an oxide, another nitride or nothing, it wrongly grew the conductor in 11 (4 with that crowding), and nothing in 14. With O₂ or O₃ as the only co-reactant, all 12 processes of Co, Cu, Ni and W really gave oxides, but it gave the metal in 7. It was off by a mean 122 K (23% of the absolute temperature; +89 K with its sign) in 11 lowest reported temperatures of growth, most of all on the nitrides, against 79 K for guessing their median. In 11 temperatures of decomposition, many only bounds and none on Cu or Ni, it was off by 264 K (51%; +264 K), or 135 K (26%; +84 K) with graphite, against 66 K. Those figures count as 650 °C the 2 that didn't grow below that, and the 7 that didn't decompose (1 with graphite).", "Against the tabulated enthalpies of 26 whole reactions of 12 precursors (halides, carbonyls and RuO₄), for each molecule of precursor, the mean absolute error was 1.57 eV (47% of the mean size) in rev-vdW-DF2, 1.59 (47%) in r²SCAN+rVV10, 1.94 (57%) in optB88-vdW and 1.76 (52%) in RPBE. Every one was too far uphill in every method, so the methods' spread doesn't show this error. VASP repeated three of them in all but RPBE, and was a further 0.05 to 0.36 eV uphill (2% to 13% of the error). In rev-vdW-DF2, 93 differences between them of over 0.3 eV (5.1 on average) were 15% off, and 95% had the right sign. So rev-vdW-DF2 missed our pass mark (0.5 eV and 15%). For 3 that burn two precursors' ligands, the mean absolute error was 5.53 eV (8.9% of the mean size) in rev-vdW-DF2, 4.46 (7.1%) in r²SCAN+rVV10, 5.67 (9.1%) in optB88-vdW and 4.88 (7.8%) in RPBE. So rev-vdW-DF2 missed our pass mark (the same).", "Against 15 barriers of small molecules on Ru, Rh, Ir and NiAl, derived from measurements (three are those of functionals that match molecular beams, one of them RPBE), the mean absolute error was 0.41 eV (46% of the mean size) in rev-vdW-DF2, 0.50 (55%) in r²SCAN+rVV10, 0.35 (39%) in optB88-vdW and 0.16 (18%) in RPBE. On average rev-vdW-DF2 put the 7 from the gas 0.56 eV (77%) too low, the 5 splittings on the surface 0.29 eV (31%) too low and the 3 recombinations 0.28 eV (22%) too high. In rev-vdW-DF2, 29 differences between them of over 0.2 eV (0.87 on average) were 58% off, and 86% had the right sign. So rev-vdW-DF2 missed our pass mark (0.2 eV and 25%, with differences under 50% off and 85% right in sign). RPBE met it. Trends between faces are barely tested. No measured case had a halogen, a precursor or a large ligand, or was on Mo or a silicide.", "Against 9 binding energies of H, O and small molecules on Ru, Rh and Ir, derived from measurements, the mean absolute error was 0.33 eV (29% of the mean size) in rev-vdW-DF2, 0.49 (43%) in r²SCAN+rVV10, 0.33 (29%) in optB88-vdW and 0.29 (25%) in RPBE. In rev-vdW-DF2, all of them were too strong. RPBE's error is mostly that of NH₃ and two alkanes, which it binds too weakly or not at all. In rev-vdW-DF2, 7 differences between them of over 0.2 eV (0.61 on average) were 25% off, and 100% had the right sign. So rev-vdW-DF2 missed our pass mark (0.2 eV and 25%, with differences under 50% off and 85% right in sign). Trends between faces are barely tested. No measured case had a halogen, a precursor or a large ligand, or was on Mo or a compound."], "this_network": {"fragments": 22, "steps": {"with a saddle": 21, "with an estimated top": 6, "dropped, since a fragment of theirs falls apart by itself": 1}, "layers": 4}, "how_steps_are_given": "Each functional's list is the reaction energy and the barrier (electronic, in eV), and log10 of the rate constant per second at 200, 300 and 400 °C. All are for the bare face, and count from reactants that lie apart, so crowding changes them. A rate is the constant times each reactant's coverage, and a landing's is for one site at its dose's pressure. The bonds and the prefactor are rev-vdW-DF2's, and the prefactor goes with the electronic barrier at 300 °C. The lists of fastest steps rank only scissions, chosen transfers and desorption, and not additions or most other reverse steps, which may be faster.", "cycle": {"simulation": "rev-vdW-DF2's at 300 °C", "outcome": "self-limited growth", "its last cycle's balance for each W atom, to two figures, without traces but with side reactions, which an endless supply of gas can make huge": "5.9 WCl6(g) + 1.6 B2H6(g) + 0.47 BH3(g) → W(s) + 4.3 WCl5(g) + 0.65 WCl4(g) + 3.6 BCl3(g) + 0.092 BHCl2(g) + 0.34 Cl2(g) + 5.4 H2(g)", "doubt": "For its gases to leave at 300 °C, the model's crowding has to weaken their binding: WCl5's by at least 3.4 eV, WCl4's by at least 3.1 eV and Cl2's by at least 3.7 eV. On a real face they may stay, or react in another way.", "route": "One closed route along that cycle's net flows, for one unit of W. Others run beside it, so its net reaction needn't be the balance.", "net": {"reaction": "WCl6(g) + B2H6(g) → W(s) + 2 BCl3(g) + 3 H2(g)", "electronic energy, and free energy at 200, 300 and 400 °C with each gas at 1 bar, in eV": {"rev-vdW-DF2": [-1.51, -3.72, -4.1, -4.48], "r²SCAN+rVV10": [-1.52, -3.73, -4.1, -4.48], "optB88-vdW": [-1.24, -3.44, -3.82, -4.2], "RPBE": [-1.58, -3.79, -4.16, -4.55]}, "agreement": "The functionals agree on the sign at 300 °C, where they differ by up to 0.34 eV, or 8% of its mean size.", "by_other_methods": {"about": "Enthalpy at 298 K, partly from measurement. The gases and the solid's free atoms are in each method, in Gaussians, with rev-vdW-DF2's vibrations. The atoms condense by their elements' measured enthalpies of sublimation (CRC Handbook, 2000), and a compound forms from its elements in rev-vdW-DF2. It has no spin–orbit coupling, whose lowering of a heavy atom would put deposition further downhill. No rate or simulation uses it. Against the tabulated enthalpies of 12 reductions of gaseous halides and oxides by H₂, the mean absolute error was 0.46 eV (20% of the mean size) in ωB97M-V, 0.55 (23%) in ωB97M(2) and 0.35 (15%) in CCSD(T). So ωB97M-V missed our pass mark (0.5 eV and 15%). On the 26 reactions by which the slabs' methods were checked, the mean absolute error was 0.72 eV (21% of the mean size) in ωB97M-V, 0.85 (25%) in ωB97M(2) and 0.32 (9.4%) in CCSD(T). On the 3 that burn ligands, the mean absolute error was 1.68 eV (2.7% of the mean size) in ωB97M-V, 1.68 (2.7%) in ωB97M(2) and 0.32 (2.1%) in CCSD(T) (on the 1 that gave a value). No scored case had Rh or Ir.", "enthalpy_at_25_°C_eV": {"CCSD(T)": -3.02, "ωB97M-V": -3.37, "ωB97M(2)": -2.57}}}, "doses": [{"dose": "WCl6", "sum": "WCl6(g) + 2 B* → W(s) + 2 BCl3(g)", "steps": [{"step": "WCl6(g) → WCl6*", "rev-vdW-DF2": [-3.15, 0.0, 3.6, 3.6, 3.5], "r²SCAN+rVV10": [-3.8, 0.0, 3.6, 3.6, 3.5], "optB88-vdW": [-3.18, 0.0, 3.6, 3.6, 3.5], "RPBE": [-1.64, 0.0, 3.6, 3.6, 3.5]}, {"step": "WCl6* → WCl4* + 2 Cl*, with no saddle by assumption", "note": "Many starts of WCl6* fell apart as they relaxed on the learned potential PET-MAD, so the simulation lets it split and rejoin with no saddle, beside any path that has one. DFT didn't test that.", "reaction_energy_eV": {"rev-vdW-DF2": -4.83, "r²SCAN+rVV10": -5.08, "optB88-vdW": -4.57, "RPBE": -3.95}}, {"step": "WCl4* → WCl3* + Cl*", "note": "In DFT further bonds parted beyond its top.", "rev-vdW-DF2": [-0.52, 0.02, 12.6, 12.6, 12.6], "r²SCAN+rVV10": [-0.58, 0.0, 12.8, 12.8, 12.8], "optB88-vdW": [-0.53, 0.03, 12.5, 12.5, 12.6], "RPBE": [-0.84, 0.07, 12.1, 12.2, 12.3], "bonds_at_the_saddle": "W–Cl 2.79 Å", "log10_prefactor": 12.8}, {"step": "WCl3* → WCl2* + Cl*", "rev-vdW-DF2": [-0.89, 0.41, 8.5, 9.3, 9.8], "r²SCAN+rVV10": [-1.0, 0.43, 8.3, 9.1, 9.6], "optB88-vdW": [-0.84, 0.41, 8.5, 9.3, 9.8], "RPBE": [-0.68, 0.56, 6.9, 7.9, 8.6], "bonds_at_the_saddle": "W–Cl 2.46 Å", "log10_prefactor": 12.8}, {"step": "WCl2* → WCl* + Cl*", "rev-vdW-DF2": [0.08, 0.74, 5.3, 6.7, 7.7], "r²SCAN+rVV10": [-0.05, 0.8, 4.7, 6.2, 7.3], "optB88-vdW": [0.09, 0.75, 5.3, 6.7, 7.7], "RPBE": [-0.1, 0.79, 4.8, 6.3, 7.3], "bonds_at_the_saddle": "W–Cl 3.09 Å", "log10_prefactor": 13.2}, {"step": "WCl* → W* + Cl*", "rev-vdW-DF2": [-0.03, 0.47, 7.5, 8.4, 9.0], "r²SCAN+rVV10": [-0.03, 0.55, 6.6, 7.6, 8.3], "optB88-vdW": [0.03, 0.49, 7.3, 8.2, 8.8], "RPBE": [0.32, 0.77, 4.3, 5.7, 6.7], "bonds_at_the_saddle": "W–Cl 2.92 Å", "log10_prefactor": 12.5}, {"step": "Cl* + B* → BCl*", "times": "2", "rev-vdW-DF2": [0.56, 1.1, 1.4, 3.4, 4.8], "r²SCAN+rVV10": [0.76, 1.31, -0.9, 1.6, 3.3], "optB88-vdW": [0.51, 1.05, 1.8, 3.8, 5.2], "RPBE": [0.29, 0.99, 2.5, 4.4, 5.6], "bonds_at_the_saddle": "B–Cl 2.44 Å", "log10_prefactor": 13.1}, {"step": "BCl* + Cl* → BCl2*", "times": "2", "rev-vdW-DF2": [1.19, 1.24, -0.5, 1.8, 3.4], "r²SCAN+rVV10": [1.31, 1.37, -1.9, 0.7, 2.4], "optB88-vdW": [1.2, 1.24, -0.5, 1.8, 3.4], "RPBE": [1.31, 1.36, -1.8, 0.8, 2.5], "bonds_at_the_saddle": "Cl–B 2.23 Å", "log10_prefactor": 12.7}, {"step": "BCl2* + Cl* → BCl3*", "times": "2", "rev-vdW-DF2": [0.91, 1.02, 2.1, 4.0, 5.4], "r²SCAN+rVV10": [1.05, 1.16, 0.6, 2.8, 4.3], "optB88-vdW": [0.86, 0.98, 2.6, 4.4, 5.7], "RPBE": [0.81, 0.94, 3.0, 4.8, 6.0], "bonds_at_the_saddle": "Cl–B 2.22 Å", "log10_prefactor": 13.0}, {"step": "BCl3* → BCl3(g)", "times": "2", "rev-vdW-DF2": [2.1, 2.1, -5.0, -1.3, 1.3], "r²SCAN+rVV10": [2.39, 2.39, -8.1, -3.8, -0.9], "optB88-vdW": [2.01, 2.01, -4.1, -0.5, 2.0], "RPBE": [0.9, 0.9, 7.8, 9.3, 10.3], "log10_prefactor": 17.1}, {"step": "W* → W(s)", "reaction_energy_eV": {"rev-vdW-DF2": -1.3, "r²SCAN+rVV10": -1.36, "optB88-vdW": -1.22, "RPBE": -1.2}}]}, {"dose": "B2H6", "sum": "B2H6(g) → 3 H2(g) + 2 B*", "steps": [{"step": "B2H6(g) → 2 BH3*", "rev-vdW-DF2": [-4.27, 0.0, 5.2, 5.1, 5.1], "r²SCAN+rVV10": [-4.78, 0.0, 5.2, 5.1, 5.1], "optB88-vdW": [-3.99, 0.0, 5.2, 5.1, 5.1], "RPBE": [-3.35, 0.0, 5.2, 5.1, 5.1]}, {"step": "BH3* → BH2* + H*", "times": "2", "rev-vdW-DF2": [-0.22, 0.4, 10.1, 10.7, 11.2], "r²SCAN+rVV10": [-0.39, 0.34, 10.6, 11.2, 11.6], "optB88-vdW": [-0.18, 0.41, 9.8, 10.5, 11.0], "RPBE": [-0.26, 0.33, 10.7, 11.3, 11.7], "bonds_at_the_saddle": "B–H 1.72 Å", "log10_prefactor": 14.2}, {"step": "BH2* → BH* + H*", "times": "2", "rev-vdW-DF2": [-0.02, 0.37, 9.6, 10.2, 10.7], "r²SCAN+rVV10": [-0.06, 0.37, 9.6, 10.2, 10.6], "optB88-vdW": [-0.02, 0.38, 9.5, 10.1, 10.5], "RPBE": [-0.06, 0.34, 9.9, 10.5, 10.9], "bonds_at_the_saddle": "B–H 1.79 Å", "log10_prefactor": 13.5}, {"step": "BH* → B* + H*", "times": "2", "rev-vdW-DF2": [0.01, 0.53, 7.6, 8.5, 9.1], "r²SCAN+rVV10": [-0.14, 0.42, 8.7, 9.4, 9.9], "optB88-vdW": [0.07, 0.62, 6.7, 7.7, 8.4], "RPBE": [0.05, 0.58, 7.0, 8.0, 8.7], "bonds_at_the_saddle": "B–H 1.79 Å", "log10_prefactor": 13.1}, {"step": "2 H* → H2*", "times": "3", "rev-vdW-DF2": [1.03, 1.07, 2.5, 4.6, 6.0], "r²SCAN+rVV10": [1.21, 1.23, 0.6, 3.0, 4.8], "optB88-vdW": [1.0, 1.05, 2.8, 4.7, 6.1], "RPBE": [1.01, 1.06, 2.7, 4.7, 6.1], "bonds_at_the_saddle": "H–H 1.05 Å", "log10_prefactor": 14.0}, {"step": "H2* → H2(g)", "times": "3", "rev-vdW-DF2": [0.43, 0.43, 10.3, 11.0, 11.5], "r²SCAN+rVV10": [0.58, 0.58, 8.8, 9.7, 10.4], "optB88-vdW": [0.37, 0.37, 11.0, 11.5, 11.9], "RPBE": [0.25, 0.25, 12.2, 12.6, 12.8], "log10_prefactor": 14.8}]}]}, "competing_reactions": {"fastest_steps_of_each_reactant_and_ligand": {"WCl6*": [{"step": "WCl6* → WCl4* + 2 Cl*, with no saddle by assumption", "values": "as above"}, {"step": "WCl6* + BH2* → WCl5* + BH2Cl*", "note": "Its top isn't a converged saddle, but is held where a learned potential's was. In DFT further bonds parted beyond its top.", "rev-vdW-DF2": [-3.15, 0.04, 12.0, 12.1, 12.2], "r²SCAN+rVV10": [-3.14, 0.02, 12.3, 12.3, 12.4], "optB88-vdW": [-2.95, 0.0, 12.5, 12.5, 12.5], "RPBE": [-2.48, 0.03, 12.2, 12.3, 12.3], "log10_prefactor": 12.5}, {"step": "WCl6* → WCl5* + Cl*", "rev-vdW-DF2": [-3.97, 0.14, 11.3, 11.6, 11.7], "r²SCAN+rVV10": [-4.12, 0.13, 11.4, 11.7, 11.8], "optB88-vdW": [-3.73, 0.11, 11.7, 11.9, 12.0], "RPBE": [-3.22, 0.0, 13.0, 13.1, 13.0], "bonds_at_the_saddle": "W–Cl 3.34 Å", "log10_prefactor": 12.8}, {"step": "WCl6* → WCl6(g)", "rev-vdW-DF2": [3.15, 3.15, -17.0, -11.4, -7.4], "r²SCAN+rVV10": [3.8, 3.8, -24.0, -17.1, -12.3], "optB88-vdW": [3.18, 3.18, -17.4, -11.7, -7.7], "RPBE": [1.64, 1.64, -1.0, 1.9, 3.8], "log10_prefactor": 16.3}], "BH3*": [{"step": "BH3* → BH2* + H*", "values": "as above"}, {"step": "BH3* + Cl* → BH2* + HCl*", "rev-vdW-DF2": [2.15, 2.32, -8.9, -4.7, -1.7], "r²SCAN+rVV10": [2.25, 2.47, -10.5, -5.9, -2.8], "optB88-vdW": [2.13, 2.31, -8.8, -4.6, -1.6], "RPBE": [1.92, 2.1, -6.6, -2.7, 0.0], "bonds_at_the_saddle": "B–H 1.98 Å, H–Cl 1.38 Å", "log10_prefactor": 15.7}, {"step": "BH3* → BH3(g)", "rev-vdW-DF2": [3.16, 3.16, -16.4, -10.6, -6.5], "r²SCAN+rVV10": [3.47, 3.47, -19.7, -13.3, -8.8], "optB88-vdW": [2.96, 2.96, -14.2, -8.8, -5.0], "RPBE": [2.64, 2.64, -10.9, -6.1, -2.7], "log10_prefactor": 17.2}]}, "the_precursor_alone": {"about": "One dose and purge of the precursor on the clean face at 400 °C, in rev-vdW-DF2's simulation.", "gases_given_off_less_taken_up_per_nm2": {"WCl6(g)": -16, "WCl5(g)": 14, "Cl2(g)": 6.8, "WCl4(g)": 0.17}, "left_on_each_nm2": {"Cl*": 10}, "doubt": "For its gases to leave at 400 °C, the model's crowding has to weaken their binding: WCl5's by at least 3.1 eV and Cl2's by at least 3.4 eV. On a real face they may stay, or react in another way.", "one_of_its_routes": "WCl6(g) → WCl5(g) + 1/2 Cl2(g)", "steps": [{"step": "WCl6(g) → WCl6*", "values": "as above"}, {"step": "WCl6* → WCl5* + Cl*", "values": "as above"}, {"step": "WCl5* → WCl5(g)", "rev-vdW-DF2": [5.7, 5.7, -41.7, -31.3, -24.0], "r²SCAN+rVV10": [6.14, 6.14, -46.4, -35.2, -27.3], "optB88-vdW": [5.54, 5.54, -40.0, -29.9, -22.8], "RPBE": [3.6, 3.6, -19.3, -12.8, -8.3], "log10_prefactor": 18.8}, {"step": "2 Cl* → Cl2(g)", "times": "1/2", "note": "No minimum was found for Cl2*, whose pieces stand for it.", "rev-vdW-DF2": [5.7, 5.7, -43.9, -33.5, -26.2], "r²SCAN+rVV10": [6.27, 6.27, -50.1, -38.6, -30.5], "optB88-vdW": [5.64, 5.64, -43.4, -33.0, -25.8], "RPBE": [4.76, 4.76, -34.0, -25.3, -19.2], "log10_prefactor": 16.6}]}, "by_thermodynamics": {"about": "Each reactant's most favourable overall reaction by itself or with the film, whatever its rate, among the calculated solids and this network's gases, by rev-vdW-DF2's free energy at 300 °C.", "WCl6": {"reaction": "W(s) + WCl6(g) → 2 WCl3(s)", "electronic energy, and free energy at 200, 300 and 400 °C with each gas at 1 bar, in eV": {"rev-vdW-DF2": [-1.17, -0.21, -0.03, 0.16], "r²SCAN+rVV10": [-1.44, -0.48, -0.29, -0.11], "optB88-vdW": [-1.47, -0.51, -0.32, -0.14], "RPBE": [0.65, 1.61, 1.8, 1.98]}, "agreement": "The functionals disagree on the sign at 300 °C, where they differ by up to 2.12 eV, or 348% of its mean size."}, "B2H6": {"reaction": "4 W(s) + B2H6(g) → 2 W2B(s) + 3 H2(g)", "electronic energy, and free energy at 200, 300 and 400 °C with each gas at 1 bar, in eV": {"rev-vdW-DF2": [-1.68, -3.09, -3.31, -3.54], "r²SCAN+rVV10": [-1.57, -2.99, -3.21, -3.43], "optB88-vdW": [-1.29, -2.7, -2.92, -3.15], "RPBE": [-1.29, -2.71, -2.93, -3.15]}, "agreement": "The functionals agree on the sign at 300 °C, where they differ by up to 0.39 eV, or 13% of its mean size."}}, "decomposition_in_the_gas": {"method": "Single points in Gaussian bases in our DFT code, on PBE0-D3(BJ) structures, for the single steps that a search with the learned potential OrbMol-v2 found likeliest. Saddles have transition-state theory's rates, and bonds that break without one a ceiling, from rejoining at every collision. The rates are for 10 Pa of the vapour in 100 Pa of N2, and are forward ones alone, so less is lost where the products rejoin. Surfaces, chains and routes of several steps aren't counted, and can be far faster. Against 5 measured rates of silanes' and aluminium alkyls' eliminations at high pressure, the rates were off by a mean factor of 18.1 in ωB97M-V, 19.8 in PBE0-D3(BJ) and 86.0 in r²SCAN-D4. As free-energy barriers, in ωB97M-V, 8 differences between them of over 0.2 eV (0.68 on average) were 29% off, and 100% had the right sign. So ωB97M-V missed our pass mark (tenfold, with differences under 50% off and 85% right in sign). No transition metal's rate was checked, nor the slowing at low pressure. These rates aren't in the simulation.", "WCl6": {"fastest_at_400_°C": "WCl6 → WCl5 + Cl", "log10 of a ceiling on the calculated channels' forward rate per second at 200, 300 and 400 °C": {"ωB97M-V": [-2.4, 0.5, 2.3], "PBE0-D3(BJ)": [-5.5, -1.7, 0.7], "r²SCAN-D4": [-8.5, -4.0, -1.0], "ωB97M(2)": [-4.7, -1.1, 1.1], "CCSD(T)": [-3.7, -0.4, 1.6]}}, "B2H6": {"fastest_at_400_°C": "BH3 → BH + H2", "doubts": ["These are the rates of the route through single BH3 alone, and neither the vapour's rate nor a ceiling on it: at 300 °C it's mostly oligomers, which may decompose far faster by themselves.", "The splitting of B2H6 isn't counted as decomposition. In ωB97M-V, under 0.1% of the formula units in 10 Pa are single BH3 at 100 °C, and 12.3% at 400 °C. The total lacks their reactions with each other, and the oligomers' own channels."], "log10 of the calculated channels' forward rate per second at 200, 300 and 400 °C": {"ωB97M-V": [-31.9, -23.5, -17.6], "PBE0-D3(BJ)": [-34.6, -25.7, -19.4], "r²SCAN-D4": [-33.9, -25.1, -19.0], "ωB97M(2)": [-32.9, -24.3, -18.2], "CCSD(T)": [-30.6, -22.4, -16.6]}}}}, "simulated_growth": {"about": "Simulated every 25 °C. Growth is the metal's atoms a nm² in the last cycle, and counts from 0.15. It's unlimited, as in chemical vapour deposition, if it's over 30 or if a dose of the precursor by itself still deposits over a quarter as much after 200 to 1,900 s of it, on the shared steps, which lack any traps or routes that this cycle's add. That deposit may then still be changing, by tenfold or more. What one reactant deposits otherwise is named at about that share, and etching is a net loss of the metal. Such rates assume an endless supply of gas. Self-limited growth needn't be saturated, since the cycle may clear the residues that stop a reactant by itself. A window is where growth is self-limited, the metal's share of the deposit is within 9 at.% of the film's, the precursor doesn't go on depositing with its residues, and no foreign solid is named. One is named only if it's favoured at the end of every dose (in unlimited growth, of the precursor's), among the elements and the incomplete set of compounds, nearly all binary, that were calculated. The face also has to hold over one atom a nm² of each of its foreign elements, even if only in whole ligands, so a solid may be favoured within a window too. Of several, the one that gains most for each of its atoms is named, though another may be more stable. Where the cycles swing, and no solid passes that test in all of them, one that passes it in over half of them is named. All four functionals put every checked deposition from a halide, a carbonyl or RuO4 too far uphill, by about half of its enthalpy's mean size, so a lack of growth, or etching, may be false even where they agree.", "doubt": "WCl5 leaves as fast as its vapour pressure in the model allows at 50 to 100 °C in optB88-vdW. That rate is an upper bound, and the pressure can be several powers of ten off, so any etching, onset or end of growth there is unsure.", "rev-vdW-DF2": {"outcomes": {"50 to 175 °C": "no growth of W", "200 to 650 °C": "self-limited growth"}, "°C": [100, 150, 200, 250, 300, 350, 400], "W in a cycle": [0, 0, 1.3, 3.9, 7.3, 10, 12], "W from the precursor alone": [0, 0, 0, 0, 0, 0, 0], "at_175_°C_where_the_cycles_give_no_growth": {"left_on_each_nm2": {"B*": 16, "Cl*": 8.8, "BCl*": 8.3, "H*": 3.4}, "most_limiting_step": "Cl* + B* → BCl*, in the dose and purge of WCl6. Its barrier on the bare face is 1.10 eV. Made ten times faster both ways, it raises the growth a few cycles later from 0.073 to 0.95, the most of 20 tried that pile up no residue. Over the last 20 of 200 more cycles the mean growth is 0.95 with that haste, and 0.073 without."}}, "r²SCAN+rVV10": {"°C": [100, 150, 200, 250, 300, 350, 400], "W in a cycle": [0, 0, 0, 0, 1.7, 4.8, 5.8], "W from the precursor alone": [0, 0, 0, 0, 0, 0, 0], "where_the_layer_swings_from_cycle_to_cycle_so_that_the_last_ones'_mean_is_given": "50 °C", "at_275_°C_where_the_cycles_give_no_growth": {"left_on_each_nm2": {"B*": 24, "Cl*": 8.1, "H*": 2.7, "BCl*": 0.34}, "most_limiting_step": "Cl* + B* → BCl*, in the dose and purge of WCl6. Its barrier on the bare face is 1.31 eV. Made ten times faster both ways, it raises the growth a few cycles later from 0.14 to 2.2, the most of 19 tried that pile up no residue. Over the last 20 of 200 more cycles the mean growth is 2.2 with that haste, and 0.14 without."}}, "optB88-vdW": {"outcomes": {"50 to 75 °C": "no growth of W, with solid WB favoured", "100 to 175 °C": "no growth of W", "200 to 650 °C": "self-limited growth"}, "°C": [100, 150, 200, 250, 300, 350, 400], "W in a cycle": [0, 0, 0.58, 3.5, 6.7, 9.6, 12], "W from the precursor alone": [0, 0, 0, 0, 0, 0, 0], "at_175_°C_where_the_cycles_give_no_growth": {"left_on_each_nm2": {"B*": 15, "BCl*": 8.9, "Cl*": 8.8, "H*": 0.67}, "most_limiting_step": "Cl* + B* → BCl*, in the dose and purge of WCl6. Its barrier on the bare face is 1.05 eV. Made ten times faster both ways, it raises the growth a few cycles later from 0.011 to 0.26, the most of 20 tried that pile up no residue. Over the last 20 of 200 more cycles the mean growth is 0.26 with that haste, and 0.011 without."}}, "RPBE": {"outcomes": {"50 °C": "no growth of W, with solid W2B favoured", "75 to 150 °C": "no growth of W", "175 to 475 °C": "self-limited growth", "500 to 650 °C": "etching"}, "°C": [100, 150, 200, 250, 300, 350, 400], "W in a cycle": [0, 0.047, 2.0, 6.1, 11, 13, 13], "W from the precursor alone": [0, 0, 0, 0, 0, -0.012, -0.24], "at_150_°C_where_the_cycles_give_no_growth": {"left_on_each_nm2": {"B*": 20, "Cl*": 5.3, "BCl*": 4.3, "H*": 0.3}, "most_limiting_step": "Cl* + B* → BCl*, in the dose and purge of WCl6. Its barrier on the bare face is 0.99 eV. Made ten times faster both ways, it raises the growth a few cycles later from 0.047 to 0.46, the most of 22 tried that pile up no residue. Over the last 20 of 200 more cycles the mean growth is 0.46 with that haste, and 0.047 without."}}, "rev-vdW-DF2, if every adsorbate crowds every other": {"50 to 200 °C": "no growth of W, with solid WB favoured", "225 to 275 °C": "no growth of W, with solid WB2 favoured", "300 °C": "no growth of W, with solid WB4 favoured", "325 to 350 °C": "self-limited growth", "375 °C": "no growth of W, with solid B favoured", "400 to 575 °C": "self-limited growth", "600 °C": "no growth of W, with solid WB4 favoured", "625 to 650 °C": "no growth of W, with solid B favoured"}, "rev-vdW-DF2, if a metal atom can join or leave the film with one halogen, as at a kink": {"50 to 150 °C": "no growth of W", "175 to 650 °C": "self-limited growth"}}, "one_simulated_cycle": {"about": "Cycle 3 of rev-vdW-DF2's simulation at 300 °C, on each nm². Only the largest amounts are given.", "doses": [{"dose": "WCl6", "gases_given_off_less_taken_up": {"WCl6(g)": -43, "WCl5(g)": 31, "BCl3(g)": 24, "WCl4(g)": 4.8, "Cl2(g)": 2.5}, "left_after_its_purge": {"Cl*": 10, "BCl3*": 0.59}}, {"dose": "B2H6", "gases_given_off_less_taken_up": {"H2(g)": 40, "B2H6(g)": -12, "BH3(g)": -3.5, "BCl3(g)": 1.9, "BHCl2(g)": 0.67, "BH2Cl(g)": 0.018}, "left_after_its_purge": {"B*": 25, "Cl*": 5.3}}]}, "simulated_window_up_to_400_°C": {"rev-vdW-DF2": "200 to 400 °C", "r²SCAN+rVV10": "300 to 400 °C", "optB88-vdW": "200 to 400 °C", "RPBE": "175 to 400 °C", "agreement": "All have one, and share 300 to 400 °C.", "rev-vdW-DF2, if every adsorbate crowds every other": "325 to 350 and 400 °C", "rev-vdW-DF2, if a metal atom can join or leave the film with one halogen, as at a kink": "175 to 400 °C", "caveat": "Within rev-vdW-DF2's window, a long dose of the precursor by itself favours solid WCl3. It might go on decomposing on that solid, which the model can't show, so a real window may end far lower.", "solids_within_a_cycle": "At 300 °C rev-vdW-DF2 favours solid WCl3 after WCl6, by 0.21 eV an atom; and B after B2H6, by 2.45 eV an atom. The model keeps such atoms on top, for another dose to remove, so a real film may be less pure, or that solid."}}